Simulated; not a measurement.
{"title": "A matched pair for the selective deposition of Mo: MoF₆, with no inhibitor, on Mo(110) and on bare Al₂O₃", "precursor": "MoF₆ [molybdenum hexafluoride]", "co-reactant": "H₂ [hydrogen]", "series": ["Selective deposition: each precursor, with no inhibitor, on two surfaces. The first is bare Mo(110), and the second is bare amorphous Al₂O₃", "Selective deposition: MoF₆ [molybdenum hexafluoride], with no inhibitor, on two surfaces. The first is bare Mo(110), and the second is each member in turn"], "method": "Plane-wave PAW DFT, on periodic slabs. Learned potentials quenched any glass and proposed the poses and paths, and r²SCAN+rVV10 refined the lowest, so it gives the structures, bond lengths and charges. The other functionals' energies are single points on those structures, with hybrids only where the slab has a gap. A lower pose or path may exist, and only a few sorts of first reaction were searched.", "known_errors": "Such calculations failed our test of whether they predict a measured selectivity. A kinetic rule, which we fixed beforehand, turned their energies into a call of growth on one surface, on the other, or with no selectivity. It was right for 22 of 50 published cases (44%), where always saying “no selectivity” is right for 25. Of the 25 selective cases it got 6 and had 3 backwards, and it called 9 of the other 25 selective. Where all the functionals agreed it was right for 19 of 38. On 24 further cases it got 11, as does that same guess. This tests the slabs, the energies and that rule together, and says nothing of any one energy's accuracy. The simpler comparisons of rates that are given here weren't tested themselves, and neither they nor the methods' agreement should be read as a forecast of whether or where a film grows. Each surface is one small, ideal patch, which is taken to stay as it is. A rate is that of the most reactive site that was found, however scarce, so a face with few such sites can seem as reactive as one with many. Steps, grain boundaries, dirt, later reactions, the precursor's decomposition in the gas and the growth of nuclei are left out, so a ratio of first steps' rates isn't a film's selectivity. This method's transition states missed our check against measurements: r²SCAN+rVV10 put 18 of 19, mostly of small molecules on silicon and metals, lower against the gas than experiments do, and was off by 0.38 eV on average (76% of their mean size, or 3.7 decades in a rate at 250 °C), and rev-vdW-DF2 by 0.30 eV (59%). A second check judged r²SCAN+rVV10's mean errors by pass marks that we fixed beforehand. Its measurements are mostly of small molecules, and its desorptions mostly of weakly bound ones, near 200 K. The 55 free-energy barriers to desorption from metals were 22% off, mostly too high, which passes, but is no better than guessing one value for all (rev-vdW-DF2 was 30% off, mostly too low, and misses). Without Au and Ag r²SCAN+rVV10's error is 32%, which would miss. The 31 on bare oxides and graphite were 18% off, which passes (rev-vdW-DF2 was 29% off, and misses). The 20 prefactors of desorption were 1.5 decades off, mostly too high, which only just passes, but is no better than guessing one value for all. The 16 free-energy barriers to a first reaction on metals were 26% off, mostly too low, which misses (rev-vdW-DF2 was 26% off, mostly too low, and misses). The 14 free-energy barriers to a layer's decomposition on metals were 51% off, mostly too high, which misses, and is no better than guessing one value for all (rev-vdW-DF2 was 50% off, and misses). The worst was four times too high, in a perfect layer that left its fragments no free site, and 3 more layers gave no value. The 10 chances that a precursor reacts at a collision were 4.2 decades off, too high in 8, which misses, and is no better than guessing one value for all (rev-vdW-DF2 was 4.0 decades off, too high in 8, and misses). About half of those references are our estimates from the dose that saturates a face, whereas the calculation is for its best site. The 12 chances that H₂ or CH₄ reacts at a collision with a metal were 1.6 decades off, too high in 12, which passes (rev-vdW-DF2 was 1.0 decades off, too high in 10, and passes). The 43 full layers' densities were 27% off, which misses. On metals the outcome was right for 42 of 43 molecules that react on heating, and 18 of 27 that leave whole, which misses. Another 5 of its slowest cases hadn't ended. No rate was checked for a precursor of Mo, Ru or Hf, on a native oxide, or for any precursor on a layer. ", "definitions": "Energies are electronic ones, in eV, with no zero-point term. A binding energy, a top and a reaction energy count from the surface and the molecule apart, and are negative where they lie lower. A reaction's top is its highest saddle, or what stands in for one, and its products may lie higher still. Its barrier is that top above the whole molecule's bound state, as it's given. No barrier was searched between that state and the gas or a path's start, so the desorption barrier is taken as the binding's size. A reaction's values are those of the site where its path was followed, and its product may lie lower at another. A table of the fastest reaction's rates takes each method's own fastest at each temperature. Where an earlier saddle is given, though, it does lie between the gas and the bound state, and the top is the highest after it. A star marks what is bound to the surface, and ·H a molecule or ligand that has taken up a hydrogen.", "rates": {"about": "Rates are by transition-state theory, from each named method's energies on r²SCAN+rVV10's structures, with a value for each temperature. The spread is the range of the methods' logarithms. rev-vdW-DF2 and optB88-vdW are close kin, so their agreement shows little. Gases are ideal, with their translation, rigid rotation, symmetry number and spin. Calculated vibrations are r²SCAN+rVV10's harmonic ones, of the whole molecule and of the surface's light atoms that it engages. A small imaginary one counts as real, and any under 50 cm⁻¹ is raised to that. Estimated vibrations come from a rule of ours, which turns a gas's rigid motions into soft vibrations and is fitted to calculated ones, so their prefactors are only typical ones. On 919 calculated states, most of them outside that fit, it misses the free energy's thermal part by 12% on average (about 13-fold in a rate at 280 °C), and by far more with bulky ligands, so it's shifted to match a like calculated state where there is one. Every site is taken to cover 0.2 nm², to match the calculated one, to ignore its neighbours and to trap each molecule that strikes it while it's empty. Desorption follows from that by detailed balance. Where an earlier saddle lies between the gas and the bound molecule, desorption has to cross that too. “At once” marks a constant over kT/h, about 10¹³ s⁻¹, where this theory fails and no spread is given. A reaction's rate is how fast an unreacted site is converted for good, if that were its only reaction. A product can fall back until its by-product leaves, or until a further step uses it up, which is assumed to take a second. Only the time that a site spends unreacted is counted, so a rate can exceed that step's. A reaction with no barrier, whose product lies below the bound molecule, is taken straight from the gas, with no wait as that molecule, so its rate is an upper limit. An H atom that splits off an arriving molecule on a metal is assumed not to return. The rate includes the wait for a molecule, so it can't exceed the collisions, and methods that all reach that limit may still differ on the barrier. Tunnelling, other conformers and a weakly bound molecule's free gliding are left out, so the spread isn't the whole error. These are single steps on an ideal face, and not rates of growth.", "celsius": [250, 400, 550], "pressures_Pa": {"precursor": 10, "co-reactant": 100}}, "surfaces": {"Mo(110)": {"is": "bare Mo(110)", "work_function_eV": {"r²SCAN+rVV10": 4.74}}, "bare Al₂O₃": {"is": "bare amorphous Al₂O₃", "note": "This is one patch of 1.1 nm² of one glass, whose sites differ from each other and from other patches'.", "slab's_band_edges_from_the_vacuum_eV": {"r²SCAN+rVV10": {"highest_filled": -7.2, "lowest_empty": -2.87}, "HSE06-D3(BJ)": {"highest_filled": -8.03, "lowest_empty": -2.64}}}}, "precursor_on_the_clean_surfaces": {"Mo(110)": {"cell": "1.12 nm², 64 atoms before the gas, 3×3 k-points and 570 eV", "whole_molecule": {"held_by": "4 bonds between its F and the face's Mo and 2 bonds between its Mo and the face's Mo", "shortest_distances_Å": {"its F to the face's Mo": 2.07, "its Mo to the face's Mo": 3.21}, "its_most_stretched_bond": "Mo–F, by 13%", "bader_charge_of_the_bound_molecule_e": -1.64, "binding_energy_eV": {"r²SCAN+rVV10": -3.39, "rev-vdW-DF2": -2.59, "optB88-vdW": -2.79, "spread": "0.80 eV (24%)"}, "vibrations": "calculated", "desorption": {"log10_prefactor_per_second_at_400_C": 15.7, "log10_rate_constant_per_second": {"r²SCAN+rVV10": [-15.9, -8.8, -4.3], "rev-vdW-DF2": [-8.1, -2.8, 0.6], "optB88-vdW": [-10.0, -4.3, -0.7], "spread": [7.8, 6.0, 4.9]}}}, "fastest_reaction_by_r²SCAN+rVV10_at_400_C": {"equation": "MoF₆ → MoF₄* + F* + F*", "doubts": ["Some of these results are doubtful; see the notes after them."], "sort": "a reaction in which its Mo–F bond parts", "bader_charge_of_the_gas's_atoms_at_its_end_e": -3.02, "vibrations": "calculated", "notes_on_the_results": {"doubts": ["No barrier was found on the path to its product, so its rate is an upper limit.", "Its reaction energy is that of a lower form of the product, to which no way was calculated."]}}, "other_reactions": [{"equation": "MoF₆ → MoF₄* + F* + F*, in which further bonds part too", "doubts": ["Some of these results are doubtful; see the notes after them."], "r²SCAN+rVV10": {"top_eV": -3.38}, "notes_on_the_results": {"doubts": ["Bonds other than its own changed too, and the energies include that.", "Its reaction energy is that of a lower form of the product, to which no way was calculated."]}}]}, "bare Al₂O₃": {"cell": "1.11 nm², 99 atoms before the gas, 1×1 k-points and 570 eV", "doubts": ["Some of these results are doubtful; see the notes after them."], "whole_molecule": {"held_by": "2 bonds between its F and the face's Al and 1 bond between its Mo and the face's O", "shortest_distances_Å": {"its F to the face's Al": 1.73, "its Mo to the face's O": 1.9}, "its_most_stretched_bond": "Mo–F, by 22%", "bader_charge_of_the_bound_molecule_e": -0.51, "binding_energy_eV": {"r²SCAN+rVV10": -2.63, "rev-vdW-DF2": -2.16, "optB88-vdW": -2.32, "HSE06-D3(BJ)": -2.52, "ωB97M-V": -2.52, "spread": "0.47 eV (18%)"}, "vibrations": "calculated", "desorption": {"log10_prefactor_per_second_at_400_C": 16.7, "log10_rate_constant_per_second": {"r²SCAN+rVV10": [-6.3, -1.1, 2.1], "rev-vdW-DF2": [-2.1, 1.8, 4.1], "optB88-vdW": [-3.3, 1.2, 3.9], "HSE06-D3(BJ)": [-5.4, -0.6, 2.3], "spread": [4.2, 2.9, 2.0]}}}, "fastest_reaction_by_r²SCAN+rVV10_at_400_C": {"equation": "MoF₆ → MoF₅* + F* (one of its paths)", "doubts": ["Some of these results are doubtful; see the notes after them."], "sort": "scission of its Mo–F bond", "lengths_at_its_top_Å": {"Mo–F, parting": 2.12, "Mo–O, forming": 1.78, "F–Al, forming": 1.82}, "bader_charge_of_the_gas's_atoms_at_its_end_e": -0.87, "earlier_saddle_on_the_way_to_the_bound_molecule_eV": {"r²SCAN+rVV10": -0.6, "rev-vdW-DF2": -0.43, "optB88-vdW": -0.58, "HSE06-D3(BJ)": -0.49, "spread": "0.17 eV (28%)"}, "barrier_eV": {"r²SCAN+rVV10": 0.7, "rev-vdW-DF2": 0.66, "optB88-vdW": 0.67, "HSE06-D3(BJ)": 0.61, "ωB97M-V": 0.65, "spread": "0.09 eV (13%)"}, "top_eV": {"r²SCAN+rVV10": -1.93, "rev-vdW-DF2": -1.5, "optB88-vdW": -1.65, "HSE06-D3(BJ)": -1.91, "ωB97M-V": -1.87, "spread": "0.43 eV (22%)"}, "vibrations": "calculated and estimated", "log10_prefactor_per_second_at_400_C": 13.3, "notes_on_the_results": {"doubts": ["Its path starts from a form in which the molecule has made an adduct. The one way there that DFT traced has a saddle above the rest of its path, at about -0.59 eV in r²SCAN+rVV10. The bound molecule lies behind that too, so it counts in the rate from the gas, but not in the barrier from there. Another way might be lower."]}}, "other_reactions": [{"equation": "MoF₆ → MoF₅* + F* (one of its paths)", "doubts": ["Some of these results are doubtful; see the notes after them."], "r²SCAN+rVV10": {"earlier_saddle_on_the_way_to_the_bound_molecule_eV": -0.6, "top_eV": -2.47}, "notes_on_the_results": {"doubts": ["At 400 °C its product mostly falls back.", "One of its bonds parts where no saddle was located, so its saddle is that of another stage.", "Its path starts from a form in which the molecule has made an adduct. The one way there that DFT traced has a saddle above the rest of its path, at about -0.59 eV in r²SCAN+rVV10. The bound molecule lies behind that too, so it counts in the rate from the gas, but not in the barrier from there. Another way might be lower."]}}, {"equation": "MoF₆ → MoF₅* + F* (one of its paths)", "no_result": "DFT followed it, but its top, its product or its rate was unsound, so its values are left out. As calculated it wasn't clearly faster than those that are given, though it might be."}], "notes_on_the_results": {"doubts": ["The bound molecule has a bond far longer than in the gas (Mo–F, by 22%), so it's only loosely called whole."]}}}, "co_reactant_on_the_clean_surface": {"Mo(110)": {"cell": "1.12 nm², 64 atoms before the gas, 3×3 k-points and 510 eV", "whole_molecule": {"held_by": "2 bonds between its H and the face's Mo", "shortest_distances_Å": {"its H to the face's Mo": 1.88}, "its_most_stretched_bond": "H–H, by 17%", "bader_charge_of_the_bound_molecule_e": -0.17, "binding_energy_eV": {"r²SCAN+rVV10": -0.5, "rev-vdW-DF2": -0.4, "optB88-vdW": -0.35, "spread": "0.15 eV (30%)"}, "vibrations": "calculated", "desorption": {"log10_prefactor_per_second_at_400_C": 14.4, "log10_rate_constant_per_second": {"r²SCAN+rVV10": [10.2, 11.2, 11.7], "rev-vdW-DF2": [11.1, 11.9, 12.3], "optB88-vdW": [11.6, 12.3, 12.6], "spread": [1.4, 1.1, 0.9]}}}, "fastest_reaction_by_r²SCAN+rVV10_at_400_C": {"equation": "H₂ → H* + H*", "doubts": ["Some of these results are doubtful; see the notes after them."], "sort": "scission of its H–H bond", "lengths_at_its_top_Å": {"H–H, parting": 1.06}, "bader_charge_of_the_gas's_atoms_at_its_end_e": -0.98, "barrier_eV": {"r²SCAN+rVV10": 0.05, "rev-vdW-DF2": 0.07, "optB88-vdW": 0.08, "spread": "0.03 eV"}, "top_eV": {"r²SCAN+rVV10": -0.45, "rev-vdW-DF2": -0.34, "optB88-vdW": -0.27, "spread": "0.18 eV (40%)"}, "reaction_energy_eV": {"r²SCAN+rVV10": -1.62, "rev-vdW-DF2": -1.41, "optB88-vdW": -1.33, "spread": "0.29 eV (18%)"}, "vibrations": "calculated", "log10_prefactor_per_second_at_400_C": 13.0, "notes_on_the_results": {"doubts": ["By r²SCAN+rVV10 at 400 °C its H could return within a second, so its rate holds only if that H is carried off."]}}, "log10_rate_of_the_fastest_reaction_per_site_per_second": {"r²SCAN+rVV10": [6.2, 6.2, 6.1], "rev-vdW-DF2": [6.2, 6.1, 6.0], "optB88-vdW": [6.2, 6.0, 5.9], "spread": [0.0, 0.2, 0.2]}}}, "comparison": {"about": "These are calculated steps on ideal slabs, and no forecast of whether or where a film grows, even where the methods agree. A rule that we built on such steps called 22 of 50 published cases of selective deposition rightly (44%), where always saying “no selectivity” gets 25. What follows comes from the same states as the rates above. The precursor's uptake is how often an empty site gains it for at least a second. Where the bound molecule stays that long, every collision is assumed to count, less any that a calculated saddle before that state turns back. Otherwise it's the collisions times the chance of its likeliest reaction that leaves its central atom there. It has a range where a product can fall back or carry that atom off, or where the whole molecule, if it ignored its neighbours, would fill most sites but leaves within a second, as the further step that uses that state up takes a second or no time. Where r²SCAN+rVV10 has a by-product leave within that second, its calculated exit is the further step, and gives no range.", "log10_of_the_precursor's_uptake_on_Mo(110)_over_that_on_bare Al₂O₃": {"r²SCAN+rVV10": [0.0, 0.1, 0.4], "rev-vdW-DF2": [0.4, 0.9, 1.2], "optB88-vdW": [0.0, 0.2, 0.5], "spread": [0.4, 0.8, 0.8]}, "at_400_C": "By r²SCAN+rVV10, on Mo(110) the precursor binds by 3.4 eV and stays, and is assumed to be taken up at every collision, which is an upper limit, as any barrier on its way in is left out. On bare Al₂O₃ the precursor binds by 2.6 eV and stays, and is taken up over a saddle on its way in, at about 10^4 s⁻¹. On bare Al₂O₃ its bound state already has a bond far longer than in the gas, and so is partly reacted. Its calculated uptake is within tenfold on the two by all 3 methods. It's over 1 s⁻¹ on both by all 3 methods."}, "run_times": {"about": "Measured hours of all the calculations that this pair draws on, most of which other records share. A card is a GPU.", "programs": ["dft", "dft", "PET-MAD-S 1.6.0", "simple-dftd3 1.7"], "r²SCAN+rVV10": {"core_hours": 992.43}, "rev-vdW-DF2": {"core_hours": 44.45}, "optB88-vdW": {"core_hours": 56.86}, "HSE06-D3(BJ)": {"core_hours": 12.12}, "ωB97M-V": {"core_hours": 25.2}, "searches, and other runs": {"core_hours": 81.39, "card_hours": 0.05}}}